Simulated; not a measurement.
{"formula": "Sc2Pt4AlSi", "space_group": "Amm2", "property": "electric field gradients and quadrupole couplings", "method": {"name": "r²SCAN", "program": "dft", "known_error": "These runs use's own PAW data, which differ from the ground state's."}, "notes": ["The gradients are for atoms at rest. Vzz is the tensor's principal value of largest size. A coupling is the size of eQVzz/h, for the isotope's tabulated quadrupole moment Q (Stone, IAEA, INDC(NDS)-0833, 2021). A site's number counts its element's sites in the structure's order.", "Spin–orbit coupling is left out, which can move the gradients at and beside Pt. In our tests it moved some heavy elements' by next to nothing, and Bi's in Bi₂Se₃ by over half."], "caution": "Some of these results are doubtful; see the notes after them.", "structure": {"cell": {"a": 7.113, "b": 3.556, "c": 10.193}, "sites": [["Sc", "2a", 0, 0, 0], ["Sc", "2b", 0.5, 0, 0.086], ["Pt", "4c", 0.2062, 0, 0.6772], ["Pt", "4c", 0.3017, 0, 0.4076], ["Al", "2a", 0, 0, 0.2779], ["Si", "2b", 0.5, 0, 0.8072]], "relaxed_in": "r²SCAN", "starting_structure": "a calculated one from the Open Quantum Materials Database"}, "values": {"sites": {"Sc1": {"Vzz_1e21_V_per_m2": 1.55, "asymmetry": 0.74, "isotope": "45Sc", "quadrupole_coupling_size_MHz": 8.23, "highest_NQR_line_MHz": 1.66}, "Sc2": {"Vzz_1e21_V_per_m2": 1.82, "asymmetry": 0.45, "isotope": "45Sc", "quadrupole_coupling_size_MHz": 9.69, "highest_NQR_line_MHz": 2.03}, "Pt1": {"Vzz_1e21_V_per_m2": 23.4, "asymmetry": 0.65, "Vzz_axis": "along b"}, "Pt2": {"Vzz_1e21_V_per_m2": 24.2, "asymmetry": 0.7, "Vzz_axis": "along b"}, "Al": {"Vzz_1e21_V_per_m2": -1.47, "asymmetry": 0.39, "isotope": "27Al", "quadrupole_coupling_size_MHz": 5.21, "highest_NQR_line_MHz": 1.52}, "Si": {"Vzz_1e21_V_per_m2": 1.85, "asymmetry": 0.62}}}, "ground_state": {"method": "r²SCAN", "program": "dft", "energy_above_hull_meV_per_atom": 42, "magnetic_order": "none"}, "notes_on_the_results": {"notes": ["By Löwdin's projections in the DFT code, Pt1's d orbitals hold 9.02 electrons, and dxy + dx²−y² − (dxz + dyz)/2 − dz² is −0.08, with z along the axis of Vzz; Pt2's d orbitals hold 9.01 electrons, and dxy + dx²−y² − (dxz + dyz)/2 − dz² is −0.02, with z along the axis of Vzz. These counts move charge from anions to cations, so they compare only between sites with like neighbours, and to about 0.03 electron. A positive imbalance makes Vzz more positive, but uneven p orbitals, which aren't counted, often outweigh it.", "The gradient at Pt1 and Pt2 is what is left of large parts that cancel.", "At Sc1, Sc2, Al and Si, a coarser mesh of k-points may change the gradient by up to a quarter, or by 0.04 × 10²¹ V/m² where it is small.", "We haven't compared a gradient at Pt1 and Pt2 with measurement, so the known error doesn't cover it."]}, "run_times": {"this_property": ["r²SCAN single point with electric field gradients (8 atoms, 3,072 k-points): 3.4 min on 4 vCPUs (Intel Xeon).", "r²SCAN single point with electric field gradients on a coarser k-mesh as a check (8 atoms, 1,500 k-points): 89 s on 4 vCPUs (Intel Xeon).", "r²SCAN single point (8 atoms, 750 k-points): 51 s on 4 vCPUs (AMD EPYC).", "Together these used 23 vCPU-minutes."]}}